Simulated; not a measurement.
{"formula": "HfSn(PO4)2", "space_group": "C2/m", "property": "band gap", "method": {"name": "HSE06, without phonons or spin–orbit coupling, but for the values that name the coupling", "program": "dft"}, "notes": ["The change that spin–orbit coupling makes to the gap is from HSE06 made self-consistent with it.", "Coordinates of k are in the reciprocal axes of the conventional cell."], "values": {"band_gap_eV": 5.12, "gap_type": "indirect", "valence_top_at": "zone-boundary point k = (0.5, 0.5, 0.5)", "conduction_bottom_at": "zone-boundary point k = (0.5, 0.5, 0)", "least_direct_gap_eV": 5.17, "least_direct_gap_at": "zone-boundary point k = (0.5, 0.5, 0.5)", "band_gap_with_spin_orbit_eV": 5.06, "least_direct_gap_with_spin_orbit_eV": 5.1}, "structure": {"cell": {"a": 8.341, "b": 5.349, "c": 7.483, "beta": 89.74}, "sites": [["Hf", "2a", 0, 0, 0], ["Sn", "2c", 0, 0, 0.5], ["P", "4i", 0.3559, 0, 0.7721], ["O", "4i", 0.2329, 0, 0.9249], ["O", "4i", 0.2845, 0, 0.5877], ["O", "8j", 0.0371, 0.2639, 0.2017]], "relaxed_in": "r²SCAN", "starting_structure": "a calculated one from the Alexandria database"}, "ground_state": {"method": "r²SCAN", "program": "dft", "energy_above_hull_meV_per_atom": 55, "band_gap_eV": 4.28, "band_gap_with_spin_orbit_eV": 4.22, "magnetic_order": "none"}, "notes_on_the_results": {"on_the_method": {"known_error": "In our tests on crystals other than halides to which it gave 4 to 6 eV, HSE06 missed 14 measured band gaps by 0.4 eV on average, nearly always too narrow, and 28 edges of absorption by as much, either way."}}, "run_times": {"this_property": ["HSE06 single point with band energies, 2 runs (12 atoms): 14 s (24 k-points, bands at 2 k-points) and 15 s (36 k-points, bands at 4 k-points) on 16 vCPUs (AMD EPYC).", "HSE06+SOC single point with band energies (12 atoms, 24 k-points, bands at 2 k-points): 67 s on 16 vCPUs (AMD EPYC).", "Together these used 26 vCPU-minutes."]}}